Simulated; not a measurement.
{"formula": "Sc2Mo3Si4", "space_group": "P2_1/c", "property": "optical response and colour of a metal", "method": {"name": "r²SCAN", "program": "dft", "known_error": "In our tests on 21 metals, its reflectance near 633 nm missed the measured one by 4 percentage points in the median, but by 19 to 28 in copper, TiN and AuAl₂, and in an earlier test by 38 in VN."}, "notes": ["The spectrum is that of independent particles, without local fields or spin–orbit coupling. The free electrons' damping isn't calculated, but taken as 0.1 eV. The transitions between bands are smeared by 0.1 eV, and their lifetimes, which would smooth peaks and dips, are left out.", "A reflectance is a flat surface's at normal incidence, and the colour is that of its mirror reflection in daylight. They and ε are means over polarisations. The film is free-standing and has that mean ε, and the sunlight is AM1.5G. The sphere is far smaller than the wavelength, and a value for a range is a mean over photon energy.", "The lowest plasmon is taken as the first energy at which ε₁ rises through zero with an ε₂ under 2, or under 5 if that zero is sharp. The strongest peak of energy loss can lie far higher. Over 8 eV ε₁ often grazes zero, so the plasmon can be many eV wide, and another zero could have counted. Its energy hasn't been tested against measurement."], "caution": "The crystal's structure or ground state is in some doubt; see the notes after the results.", "values": {"unscreened_plasma_energy_of_free_electrons_eV": 1.57, "least_unscreened_plasma_energy_over_polarisations_eV": 1.47, "polarisation_of_plasmon_and_onset": "in the direction in which the crystal conducts best", "lowest_plasmon_eV": 19.53, "interband_onset_eV": null, "reflectance_percent": {"450 nm": 49, "550 nm": 50, "633 nm": 51, "650 nm": 51}, "permittivity_at_633_nm": {"ε1": 5.0, "ε2": 21}, "interband_ε2": {"0.5 eV": 71, "0.75 eV": 37, "1 eV": 33, "1.25 eV": 29, "1.5 eV": 26, "2 eV": 20, "3 eV": 15, "5 eV": 9.6}, "colour_CIELAB": {"L*": 76, "a*": 0, "b*": 1, "C*": 1}, "sunlight_absorbed_by_an_opaque_piece_percent": 46, "daylight_through_a_10_nm_film_percent": 23, "width_of_hyperbolic_range_eV": 0.0, "absorption_of_a_small_sphere_in_water_um2_per_um3": {"400 to 700 nm": 13, "700 to 1350 nm": 4.6}, "mean_interband_ε2_from_800_to_2500_nm": 35}, "structure": {"cell": {"a": 6.688, "b": 6.75, "c": 6.55, "beta": 108.75}, "sites": [["Sc", "4e", 0.3079, 0.1711, 0.4381], ["Mo", "2a", 0, 0, 0], ["Mo", "4e", 0.2537, 0.6649, 0.2523], ["Si", "4e", 0.0013, 0.131, 0.629], ["Si", "4e", 0.4144, 0.5393, 0.6386]], "relaxed_in": "r²SCAN", "starting_structure": "a calculated one from the Alexandria database"}, "ground_state": {"method": "r²SCAN", "program": "dft", "energy_above_hull_meV_per_atom": 13, "magnetic_order": "none"}, "notes_on_the_results": {"notes": ["The free electrons' plasma energy is 1.57 eV (1.7 along b, 1.6 at 46° from a and 1.5 at 27° from c). The plasmon is given for light polarised in the direction in which the crystal conducts best. That polarisation's ε₁ first rises through zero at 4.07 eV, but with an ε₂ of 11 that is too damped to count as a plasmon. The lowest zero that is sharp, or has little loss, is the plasmon at 19.53 eV.", "For light polarised in the direction in which the crystal conducts best, the ε₂ of the transitions between bands is already over 1 at 0.3 eV, the lowest energy that is looked at, so no onset is given. A clear window, in which it stays under 1 just above the plasmon, is looked for only where the plasmon lies under 5 eV.", "At 633 nm, depending on the polarisation, the reflectance runs from 49 to 54%, a contrast of 5 points.", "The absorption of a small sphere of it in water has no strong, clear peak between 0.5 and 5 eV, but rises to 47 μm² per μm³ by 5 eV. The sphere's plasmon needs ε₁ near −3.5 and a small ε₂.", "From 6.24 eV to 7.57 eV, ε₁ is negative for one polarisation and positive for another, and that is the widest of several such stretches. But to count as hyperbolic it has to be larger in size than ε₂ in both, and no such range is 0.05 eV wide. Within that stretch it comes nearest at 6.64 eV, where ε is −1.2 + 9.1i nearly perpendicular to the bc plane and 1.6 + 8.9i at 3° from c.", "The remaining notes are on the crystal's structure and ground state.", "The crystal lies 13 meV per atom above another structure of this formula, one from the Materials Project in space group Pnma."]}, "run_times": {"this_property": ["r²SCAN single point with independent-particle optics (18 atoms, 240 k-points, 120-point k-mesh for the optics, 216 bands, k·p interpolation between the k-points): 75 s on 16 vCPUs (AMD EPYC)."]}}